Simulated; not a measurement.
{"formula": "C3H6Br2Cu2N6", "space_group": "P2_1/m", "property": "spin–orbit splittings at the band edges", "method": {"name": "r²SCAN with spin–orbit coupling", "program": "dft", "known_error": "In our tests on 11 semiconductors with no atom heavier than tellurium, r²SCAN's split-off energies were typically 5% under the measured ones (in Carrier and Wei, arXiv:cond-mat/0403409), while its gaps are usually too narrow, and its spin splittings have had only one test against measurement (Sakano et al., arXiv:1205.3005)."}, "notes": ["The bands, and so the gap, were made self-consistent with spin–orbit coupling, with no atom moved.", "The crystal has an inversion, which with time reversal keeps every level twofold, so no band's spins are split.", "The remaining notes are on the crystal's structure and ground state.", "r²SCAN binds monovalent Cu in halides too weakly against divalent Cu and the metal, by 0.3 to 0.5 eV for each Cu atom in our tests against measurement. So it makes the real CuCl, CuBr and CuI unstable, and halides with less Cu too stable.", "r²SCAN+rVV10 puts Cu's and Ag's filled d levels too high, so such a compound's gap is typically 0.6 to 1.1 eV too narrow, and can close."], "structure": {"cell": {"a": 3.742, "b": 16.17, "c": 7.446, "beta": 99.51}, "sites": [["Cu", "4f", 0.1691, 0.0692, 0.0273], ["C", "2e", 0.1841, 0.25, 0.0767], ["C", "4f", 0.0186, 0.1803, 0.3173], ["N", "2e", 0.2871, 0.25, 0.9137], ["N", "2e", 0.96, 0.25, 0.4031], ["N", "4f", 0.0386, 0.6094, 0.6006], ["N", "4f", 0.1321, 0.1761, 0.1532], ["H", "4f", 0.0354, 0.5553, 0.6679], ["H", "4f", 0.1546, 0.6114, 0.4875], ["H", "4f", 0.3473, 0.196, 0.8571], ["Br", "4f", 0.398, 0.5559, 0.2039]], "relaxed_in": "r²SCAN+rVV10", "starting_structure": "a measured one from the Crystallography Open Database"}, "values": {"r²SCAN_gap_without_the_coupling_eV": 2.78, "r²SCAN_gap_with_the_coupling_eV": 2.77, "valence_top_at": "Γ", "conduction_bottom_at": "Γ", "valence_spin_splitting_meV": 0, "valence_spin_splitting_coefficient_α_eV_Å": 0, "conduction_spin_splitting_meV": 0, "conduction_spin_splitting_coefficient_α_eV_Å": 0}, "ground_state": {"method": "r²SCAN+rVV10", "program": "dft", "energy_above_hull_meV_per_atom": 50, "magnetic_order": "none"}, "notes_on_the_results": {"notes": ["Without the coupling, neither edge is a threefold level that lies clear of the other bands, so no split-off energy is given.", "The remaining notes are on the crystal's structure and ground state.", "Its volume ends 5% smaller than in the measured structure from which it began. The calculation leaves out thermal and zero-point expansion."]}, "run_times": {"this_property": ["r²SCAN single point (38 atoms, 24 k-points): 17 s on 4 vCPUs (AMD EPYC).", "r²SCAN single point (38 atoms, 100 k-points): 17 s on 16 vCPUs (AMD EPYC).", "r²SCAN single point with band energies, 2 runs (38 atoms, 24 k-points): 11 s (bands at 11 k-points) and 21 s (bands at 75 k-points) on 16 vCPUs (AMD EPYC).", "r²SCAN+SOC single point with band energies (38 atoms, 24 k-points, with a search for the band edges over many further k-points): 25 s on 16 vCPUs (AMD EPYC).", "Together these used 21 vCPU-minutes."]}}